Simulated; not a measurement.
{"material": "amorphous Y₀.₆Ge₀.₄O₁.₇ on GaN", "family": "amorphous insulators on GaN and silicon carbide", "design": {"channel": "GaN", "host": "Y", "guest": "Ge", "share": 0.4, "nitrogen": 0}, "what": "one periodic stack of amorphous Y₀.₆Ge₀.₄O₁.₇ and GaN(0001), with two interfaces", "formula": "Ga120Y24Ge16H18N120O77", "method": "Quenched from the melt with the learned potential PET-MAD, and partly relaxed in r²SCAN with the channel's inner planes held. The barriers use this stack's line-up, HSE06 edges for the channel, and dielectric-dependent PBE0 edges for the vibrating glass. The channel is two mirrored halves, whose backs are capped with hydrogen and face each other across a gap.", "check_against_measurements": {"summary": "Barriers for holes were compared with 18 photoemission values from three groups, mostly of simple oxides on GaN. A change of insulator within one group's values was 0.63 eV off, against 1.03 eV for predicting no change, but among the metal oxides alone it was hardly better than predicting no change. Barriers for electrons failed the same check (1.6 eV off, no better than no change), and oxynitrides, the interface's own dipole and the other properties are unchecked.", "properties": {"barrier for holes": {"bar": "missed, with an error in a change of 0.63 eV, where 0.5 was allowed and predicting no change gives 1.03", "least_change_taken_as_resolved": "0.65 eV"}}, "failed": {"barrier for electrons": "an error in a change of 1.63 eV, against a bar of 0.50 and 1.60 for predicting no change"}}, "known_limit": "Against 12 measured cases on GaN and SiC, ten of this method's conduction edges were within about 0.8 eV, as often high as low. MgO's was about 3 eV too low, and that of an oxide of Al and Ti 1.5 eV too high. So a change in the barrier for electrons between insulators was no better than predicting none.", "caveats": ["By our own rule, a cell is partly crystallised if its cations' strongest Bragg peak is over half a perfect crystal's. Glassy ones have 0.15 to 0.4 of it, and some lie between.", "The hybrid's gaps of these glasses can miss those of real films by about 2 eV either way. Silica's is 9.9 eV against a measured 8.9 (Afanas'ev and Stesmans, 2000), and MgO's barriers on GaN are 2.3 eV for holes and 0.1 for electrons, against a measured 1.2 and 2.8 (Supardan and colleagues, 2019)."], "quench_ps": 13.8, "partly_crystallised": false, "strongest_bragg_peak_of_the_cations": 0.294, "barriers_ev": {"electrons": 1.658, "holes": 0.948}, "r2scan_gap_at_one_k_point_ev": 2.069, "largest_force_left_ev_angstrom": 0.067, "structure_from_learned_potential": {"lattice_angstrom": [[9.567, 5.524, 0.0], [-9.567, 5.524, 0.0], [0.0, 0.0, 46.47]], "sites_fractional": [["Ga", 0.9998, 0.5043, 0.6021], ["Ga", 0.1632, 0.8357, 0.6031], ["Ga", 0.9955, 0.9956, 0.6036], ["Ga", 0.1648, 0.3342, 0.6038], ["Ga", 0.3346, 0.6707, 0.6044], ["Ga", 0.3306, 0.1656, 0.6042], ["Ga", 0.4965, 0.498, 0.6043], ["Ga", 0.6653, 0.8313, 0.5993], ["Ga", 0.4992, 0.0005, 0.6004], ["Ga", 0.6656, 0.3362, 0.6049], ["Ga", 0.8276, 0.6614, 0.6054], ["Ga", 0.8336, 0.1715, 0.6044], ["N", 0.1683, 0.6706, 0.5902], ["N", 0.3312, 0.0005, 0.5895], ["N", 0.1627, 0.166, 0.5906], ["N", 0.3318, 0.5015, 0.5909], ["N", 0.4983, 0.8329, 0.588], ["N", 0.4971, 0.3312, 0.5903], ["N", 0.6641, 0.6616, 0.5896], ["N", 0.8335, 0.0047, 0.5903], ["N", 0.668, 0.1714, 0.5902], ["N", 0.8311, 0.4994, 0.5898], ["N", 0.992, 0.8279, 0.5896], ["N", 0.9995, 0.3355, 0.5898], ["Ga", 0.1675, 0.6676, 0.548], ["Ga", 0.3326, 0.0002, 0.5476], ["Ga", 0.1663, 0.1666, 0.5482], ["Ga", 0.3335, 0.5005, 0.5484], ["Ga", 0.499, 0.8327, 0.5468], ["Ga", 0.4997, 0.3328, 0.5483], ["Ga", 0.6667, 0.6648, 0.5477], ["Ga", 0.8344, 0.0017, 0.5478], ["Ga", 0.6678, 0.1684, 0.5479], ["Ga", 0.8327, 0.5, 0.5479], ["Ga", 0.9983, 0.832, 0.5479], ["Ga", 0.0001, 0.3334, 0.5478], ["N", 0.0, 0.5, 0.5341], ["N", 0.1667, 0.8333, 0.5341], ["N", 0.0, 0.0, 0.5341], ["N", 0.1667, 0.3333, 0.5341], ["N", 0.3333, 0.6667, 0.5341], ["N", 0.3333, 0.1667, 0.5341], ["N", 0.5, 0.5, 0.5341], ["N", 0.6667, 0.8333, 0.5341], ["N", 0.5, 0.0, 0.5341], ["N", 0.6667, 0.3333, 0.5341], ["N", 0.8333, 0.6667, 0.5341], ["N", 0.8333, 0.1667, 0.5341], ["Ga", 0.0, 0.5, 0.492], ["Ga", 0.1667, 0.8333, 0.492], ["Ga", 0.0, 0.0, 0.492], ["Ga", 0.1667, 0.3333, 0.492], ["Ga", 0.3333, 0.6667, 0.492], ["Ga", 0.3333, 0.1667, 0.492], ["Ga", 0.5, 0.5, 0.492], ["Ga", 0.6667, 0.8333, 0.492], ["Ga", 0.5, 0.0, 0.492], ["Ga", 0.6667, 0.3333, 0.492], ["Ga", 0.8333, 0.6667, 0.492], ["Ga", 0.8333, 0.1667, 0.492], ["N", 0.1667, 0.6667, 0.4782], ["N", 0.3333, 1.0, 0.4782], ["N", 0.1667, 0.1667, 0.4782], ["N", 0.3333, 0.5, 0.4782], ["N", 0.5, 0.8333, 0.4782], ["N", 0.5, 0.3333, 0.4782], ["N", 0.6667, 0.6667, 0.4782], ["N", 0.8333, 1.0, 0.4782], ["N", 0.6667, 0.1667, 0.4782], ["N", 0.8333, 0.5, 0.4782], ["N", 0.0, 0.8333, 0.4782], ["N", 1.0, 0.3333, 0.4782], ["Ga", 0.1667, 0.6667, 0.4361], ["Ga", 0.3333, 1.0, 0.4361], ["Ga", 0.1667, 0.1667, 0.4361], ["Ga", 0.3333, 0.5, 0.4361], ["Ga", 0.5, 0.8333, 0.4361], ["Ga", 0.5, 0.3333, 0.4361], ["Ga", 0.6667, 0.6667, 0.4361], ["Ga", 0.8333, 1.0, 0.4361], ["Ga", 0.6667, 0.1667, 0.4361], ["Ga", 0.8333, 0.5, 0.4361], ["Ga", 0.0, 0.8333, 0.4361], ["Ga", 1.0, 0.3333, 0.4361], ["N", 0.0, 0.5, 0.4223], ["N", 0.1667, 0.8333, 0.4223], ["N", 0.0, 0.0, 0.4223], ["N", 0.1667, 0.3333, 0.4223], ["N", 0.3333, 0.6667, 0.4223], ["N", 0.3333, 0.1667, 0.4223], ["N", 0.5, 0.5, 0.4223], ["N", 0.6667, 0.8333, 0.4223], ["N", 0.5, 0.0, 0.4223], ["N", 0.6667, 0.3333, 0.4223], ["N", 0.8333, 0.6667, 0.4223], ["N", 0.8333, 0.1667, 0.4223], ["Ga", 0.0, 0.5, 0.3802], ["Ga", 0.1667, 0.8333, 0.3802], ["Ga", 0.0, 0.0, 0.3802], ["Ga", 0.1667, 0.3333, 0.3802], ["Ga", 0.3333, 0.6667, 0.3802], ["Ga", 0.3333, 0.1667, 0.3802], ["Ga", 0.5, 0.5, 0.3802], ["Ga", 0.6667, 0.8333, 0.3802], ["Ga", 0.5, 0.0, 0.3802], ["Ga", 0.6667, 0.3333, 0.3802], ["Ga", 0.8333, 0.6667, 0.3802], ["Ga", 0.8333, 0.1667, 0.3802], ["N", 0.1667, 0.6667, 0.3664], ["N", 0.3333, 1.0, 0.3664], ["N", 0.1667, 0.1667, 0.3664], ["N", 0.3333, 0.5, 0.3664], ["N", 0.5, 0.8333, 0.3664], ["N", 0.5, 0.3333, 0.3664], ["N", 0.6667, 0.6667, 0.3664], ["N", 0.8333, 1.0, 0.3664], ["N", 0.6667, 0.1667, 0.3664], ["N", 0.8333, 0.5, 0.3664], ["N", 0.0, 0.8333, 0.3664], ["N", 1.0, 0.3333, 0.3664], ["H", 0.3333, 1.0, 0.3445], ["H", 0.1667, 0.1667, 0.3445], ["H", 0.3333, 0.5, 0.3445], ["H", 0.5, 0.8333, 0.3445], ["H", 0.6667, 0.6667, 0.3445], ["H", 0.6667, 0.1667, 0.3445], ["H", 0.8333, 0.5, 0.3445], ["H", 0.0, 0.8333, 0.3445], ["H", 1.0, 0.3333, 0.3445], ["Ga", 0.0025, 0.5, 0.9967], ["Ga", 0.1695, 0.8428, 0.998], ["Ga", 0.989, 0.9958, 0.9953], ["Ga", 0.1686, 0.3299, 0.0014], ["Ga", 0.3348, 0.6651, 0.0017], ["Ga", 0.3411, 0.1696, 0.9994], ["Ga", 0.5021, 0.4992, 0.9991], ["Ga", 0.6636, 0.8425, 0.0007], ["Ga", 0.4942, 0.9952, 0.0023], ["Ga", 0.6793, 0.3289, 0.0026], ["Ga", 0.845, 0.6652, 0.9994], ["Ga", 0.8224, 0.1797, 0.0002], ["N", 0.166, 0.6712, 0.0117], ["N", 0.3299, 0.0013, 0.0144], ["N", 0.1654, 0.1599, 0.0114], ["N", 0.336, 0.4981, 0.0146], ["N", 0.4948, 0.83, 0.0157], ["N", 0.5087, 0.3353, 0.013], ["N", 0.6739, 0.6713, 0.0115], ["N", 0.833, 0.0117, 0.0122], ["N", 0.6557, 0.1567, 0.0179], ["N", 0.8411, 0.5004, 0.0141], ["N", 0.0021, 0.8382, 0.0126], ["N", 0.0015, 0.3357, 0.0126], ["Ga", 0.1659, 0.6675, 0.0548], ["Ga", 0.3325, 0.9999, 0.056], ["Ga", 0.1659, 0.1644, 0.0548], ["Ga", 0.3343, 0.5, 0.0562], ["Ga", 0.4996, 0.8331, 0.0569], ["Ga", 0.501, 0.3334, 0.0556], ["Ga", 0.6679, 0.6673, 0.0547], ["Ga", 0.8341, 0.0022, 0.0549], ["Ga", 0.6656, 0.165, 0.0581], ["Ga", 0.8352, 0.5008, 0.0561], ["Ga", 0.0008, 0.8348, 0.0549], ["Ga", 0.9999, 0.3341, 0.0554], ["N", 0.0, 0.5, 0.0697], ["N", 0.1667, 0.8333, 0.0697], ["N", 0.0, 0.0, 0.0697], ["N", 0.1667, 0.3333, 0.0697], ["N", 0.3333, 0.6667, 0.0697], ["N", 0.3333, 0.1667, 0.0697], ["N", 0.5, 0.5, 0.0697], ["N", 0.6667, 0.8333, 0.0697], ["N", 0.5, 0.0, 0.0697], ["N", 0.6667, 0.3333, 0.0697], ["N", 0.8333, 0.6667, 0.0697], ["N", 0.8333, 0.1667, 0.0697], ["Ga", 0.0, 0.5, 0.1118], ["Ga", 0.1667, 0.8333, 0.1118], ["Ga", 0.0, 0.0, 0.1118], ["Ga", 0.1667, 0.3333, 0.1118], ["Ga", 0.3333, 0.6667, 0.1118], ["Ga", 0.3333, 0.1667, 0.1118], ["Ga", 0.5, 0.5, 0.1118], ["Ga", 0.6667, 0.8333, 0.1118], ["Ga", 0.5, 0.0, 0.1118], ["Ga", 0.6667, 0.3333, 0.1118], ["Ga", 0.8333, 0.6667, 0.1118], ["Ga", 0.8333, 0.1667, 0.1118], ["N", 0.1667, 0.6667, 0.1256], ["N", 0.3333, 1.0, 0.1256], ["N", 0.1667, 0.1667, 0.1256], ["N", 0.3333, 0.5, 0.1256], ["N", 0.5, 0.8333, 0.1256], ["N", 0.5, 0.3333, 0.1256], ["N", 0.6667, 0.6667, 0.1256], ["N", 0.8333, 1.0, 0.1256], ["N", 0.6667, 0.1667, 0.1256], ["N", 0.8333, 0.5, 0.1256], ["N", 0.0, 0.8333, 0.1256], ["N", 1.0, 0.3333, 0.1256], ["Ga", 0.1667, 0.6667, 0.1677], ["Ga", 0.3333, 1.0, 0.1677], ["Ga", 0.1667, 0.1667, 0.1677], ["Ga", 0.3333, 0.5, 0.1677], ["Ga", 0.5, 0.8333, 0.1677], ["Ga", 0.5, 0.3333, 0.1677], ["Ga", 0.6667, 0.6667, 0.1677], ["Ga", 0.8333, 1.0, 0.1677], ["Ga", 0.6667, 0.1667, 0.1677], ["Ga", 0.8333, 0.5, 0.1677], ["Ga", 0.0, 0.8333, 0.1677], ["Ga", 1.0, 0.3333, 0.1677], ["N", 0.0, 0.5, 0.1814], ["N", 0.1667, 0.8333, 0.1814], ["N", 0.0, 0.0, 0.1814], ["N", 0.1667, 0.3333, 0.1814], ["N", 0.3333, 0.6667, 0.1814], ["N", 0.3333, 0.1667, 0.1814], ["N", 0.5, 0.5, 0.1814], ["N", 0.6667, 0.8333, 0.1814], ["N", 0.5, 0.0, 0.1814], ["N", 0.6667, 0.3333, 0.1814], ["N", 0.8333, 0.6667, 0.1814], ["N", 0.8333, 0.1667, 0.1814], ["Ga", 0.0, 0.5, 0.2236], ["Ga", 0.1667, 0.8333, 0.2236], ["Ga", 0.0, 0.0, 0.2236], ["Ga", 0.1667, 0.3333, 0.2236], ["Ga", 0.3333, 0.6667, 0.2236], ["Ga", 0.3333, 0.1667, 0.2236], ["Ga", 0.5, 0.5, 0.2236], ["Ga", 0.6667, 0.8333, 0.2236], ["Ga", 0.5, 0.0, 0.2236], ["Ga", 0.6667, 0.3333, 0.2236], ["Ga", 0.8333, 0.6667, 0.2236], ["Ga", 0.8333, 0.1667, 0.2236], ["N", 0.1667, 0.6667, 0.2373], ["N", 0.3333, 1.0, 0.2373], ["N", 0.1667, 0.1667, 0.2373], ["N", 0.3333, 0.5, 0.2373], ["N", 0.5, 0.8333, 0.2373], ["N", 0.5, 0.3333, 0.2373], ["N", 0.6667, 0.6667, 0.2373], ["N", 0.8333, 1.0, 0.2373], ["N", 0.6667, 0.1667, 0.2373], ["N", 0.8333, 0.5, 0.2373], ["N", 0.0, 0.8333, 0.2373], ["N", 1.0, 0.3333, 0.2373], ["H", 0.3333, 1.0, 0.2593], ["H", 0.1667, 0.1667, 0.2593], ["H", 0.3333, 0.5, 0.2593], ["H", 0.5, 0.8333, 0.2593], ["H", 0.6667, 0.6667, 0.2593], ["H", 0.6667, 0.1667, 0.2593], ["H", 0.8333, 0.5, 0.2593], ["H", 0.0, 0.8333, 0.2593], ["H", 1.0, 0.3333, 0.2593], ["Ge", 0.6321, 0.4814, 0.6635], ["Y", 0.061, 0.4085, 0.8802], ["Y", 0.5879, 0.9562, 0.822], ["O", 0.0702, 0.9583, 0.7748], ["Ge", 0.2987, 0.7415, 0.8681], ["O", 0.143, 0.8494, 0.6421], ["Y", 0.7324, 0.501, 0.8804], ["Y", 0.2066, 0.6044, 0.7972], ["Ge", 0.7712, 0.6551, 0.7185], ["O", 0.0997, 0.7245, 0.7935], ["O", 0.9363, 0.9559, 0.9572], ["O", 0.4524, 0.0441, 0.6984], ["O", 0.153, 0.3483, 0.6441], ["O", 0.2702, 0.2361, 0.7321], ["O", 0.4797, 0.993, 0.9635], ["O", 0.7504, 0.2088, 0.7155], ["Y", 0.3077, 0.3385, 0.6813], ["O", 0.1933, 0.1298, 0.9225], ["O", 0.3961, 0.7871, 0.7289], ["O", 0.6318, 0.3509, 0.8475], ["O", 0.6528, 0.1116, 0.8626], ["O", 0.655, 0.8203, 0.6386], ["O", 0.8418, 0.5432, 0.7127], ["O", 0.7224, 0.7039, 0.7493], ["Y", 0.2787, 0.3316, 0.776], ["O", 0.5272, 0.3495, 0.6912], ["Y", 0.919, 0.7545, 0.7966], ["O", 0.7845, 0.1619, 0.811], ["Y", 0.654, 0.3189, 0.8027], ["O", 0.2236, 0.0766, 0.8471], ["O", 0.4801, 0.0901, 0.8168], ["O", 0.6215, 0.926, 0.6846], ["O", 0.9156, 0.1919, 0.8994], ["Y", 0.6391, 0.159, 0.6737], ["Y", 0.5486, 0.7673, 0.7625], ["O", 0.085, 0.8837, 0.8984], ["Ge", 0.2707, 0.0324, 0.9352], ["O", 0.6479, 0.0396, 0.9192], ["Y", 0.806, 0.8869, 0.676], ["O", 0.1979, 0.5855, 0.8482], ["O", 0.1778, 0.8759, 0.9558], ["Ge", 0.3153, 0.8912, 0.7136], ["O", 0.7258, 0.5511, 0.8021], ["Ge", 0.2612, 0.6137, 0.7187], ["O", 0.488, 0.4715, 0.6439], ["O", 0.3956, 0.0467, 0.9101], ["O", 0.1475, 0.5401, 0.7477], ["Ge", 0.0099, 0.3624, 0.6576], ["O", 0.6307, 0.8342, 0.9624], ["O", 0.3811, 0.3066, 0.8782], ["Ge", 0.6673, 0.753, 0.8846], ["Ge", 0.7449, 0.0791, 0.8881], ["Ge", 0.2547, 0.2567, 0.8515], ["O", 0.023, 0.4043, 0.6931], ["Ge", 0.1944, 0.4932, 0.9468], ["O", 0.7679, 0.2824, 0.9712], ["Y", 0.926, 0.4179, 0.7332], ["O", 0.5947, 0.359, 0.913], ["O", 0.9855, 0.9658, 0.6432], ["O", 0.0087, 0.5103, 0.6421], ["O", 0.3314, 0.6494, 0.9613], ["O", 0.327, 0.5198, 0.7031], ["Ge", 0.7886, 0.0902, 0.7347], ["O", 0.393, 0.8169, 0.7933], ["Y", 0.0811, 0.0101, 0.7293], ["Y", 0.279, 0.9396, 0.7931], ["O", 0.8661, 0.6499, 0.96], ["O", 0.7726, 0.9355, 0.8776], ["Y", 0.0271, 0.681, 0.9263], ["O", 0.5443, 0.6995, 0.9118], ["Y", 0.4513, 0.2104, 0.7309], ["O", 0.2956, 0.976, 0.7445], ["O", 0.1062, 0.261, 0.8581], ["O", 0.131, 0.1234, 0.6846], ["Y", 0.5982, 0.1919, 0.939], ["O", 0.3833, 0.1802, 0.9592], ["O", 0.5105, 0.4965, 0.9595], ["O", 0.8043, 0.6246, 0.6456], ["O", 0.6306, 0.6238, 0.8598], ["O", 0.8007, 0.7364, 0.9047], ["O", 0.8658, 0.3921, 0.7793], ["O", 0.2511, 0.7252, 0.9048], ["O", 0.6615, 0.3432, 0.6453], ["Y", 0.4671, 0.1514, 0.8636], ["O", 0.8515, 0.2088, 0.6454], ["Y", 0.4674, 0.8358, 0.9329], ["O", 0.9693, 0.8086, 0.8415], ["Ge", 0.5203, 0.8439, 0.6544], ["O", 0.4887, 0.2987, 0.772], ["O", 0.2243, 0.4549, 0.912], ["Y", 0.5533, 0.5696, 0.8163], ["O", 0.5256, 0.9967, 0.6395], ["O", 0.3057, 0.1501, 0.6436], ["O", 0.0504, 0.5169, 0.9556], ["O", 0.3928, 0.5527, 0.7796], ["O", 0.1008, 0.36, 0.7979], ["Ge", 0.9229, 0.2722, 0.7901], ["Y", 0.6955, 0.6939, 0.9474], ["O", 0.1931, 0.709, 0.6989], ["Y", 0.9718, 0.0096, 0.9138], ["O", 0.6586, 0.6278, 0.6885], ["Ge", 0.1188, 0.8996, 0.8613], ["O", 0.9199, 0.8041, 0.7023], ["O", 0.3617, 0.703, 0.644], ["O", 0.4763, 0.8145, 0.8611], ["O", 0.6385, 0.7908, 0.8048], ["O", 0.1765, 0.9226, 0.6935], ["O", 0.9354, 0.5197, 0.8924], ["O", 0.3498, 0.3417, 0.8204], ["O", 0.1889, 0.3452, 0.9619], ["Ge", 0.1581, 0.0107, 0.661], ["O", 0.2581, 0.8679, 0.852], ["Y", 0.0103, 0.6858, 0.6744], ["Y", 0.3772, 0.3516, 0.9251], ["O", 0.9397, 0.2196, 0.7539], ["O", 0.8693, 0.014, 0.7156], ["O", 0.6558, 0.9927, 0.7578]]}, "structure_after_r2scan": {"lattice_angstrom": [[9.567, 5.524, 0.0], [-9.567, 5.524, 0.0], [0.0, 0.0, 46.47]], "sites_fractional": [["Ga", 0.0001, 0.5032, 0.6023], ["Ga", 0.1632, 0.8344, 0.6033], ["Ga", 0.9953, 0.9941, 0.6038], ["Ga", 0.1653, 0.3331, 0.6041], ["Ga", 0.3349, 0.67, 0.6048], ["Ga", 0.3307, 0.1648, 0.6047], ["Ga", 0.4968, 0.497, 0.6049], ["Ga", 0.6658, 0.8298, 0.5996], ["Ga", 0.5001, 0.9999, 0.6009], ["Ga", 0.666, 0.3352, 0.6052], ["Ga", 0.8279, 0.6605, 0.6058], ["Ga", 0.8336, 0.1703, 0.6046], ["N", 0.1687, 0.6696, 0.5904], ["N", 0.3319, 0.9999, 0.5899], ["N", 0.163, 0.1649, 0.5907], ["N", 0.3324, 0.5009, 0.5912], ["N", 0.4989, 0.8322, 0.5882], ["N", 0.4974, 0.3304, 0.5906], ["N", 0.6643, 0.6602, 0.5897], ["N", 0.8334, 0.0035, 0.5904], ["N", 0.6684, 0.1707, 0.5903], ["N", 0.8315, 0.4986, 0.59], ["N", 0.9925, 0.8269, 0.5896], ["N", 0.0, 0.3346, 0.59], ["Ga", 0.1676, 0.6676, 0.5481], ["Ga", 0.3327, 0.0003, 0.5478], ["Ga", 0.1663, 0.1666, 0.5484], ["Ga", 0.3337, 0.5005, 0.5486], ["Ga", 0.499, 0.8326, 0.547], ["Ga", 0.4997, 0.3327, 0.5485], ["Ga", 0.6668, 0.6645, 0.5478], ["Ga", 0.8344, 0.0017, 0.5479], ["Ga", 0.6678, 0.1684, 0.5481], ["Ga", 0.8326, 0.5001, 0.5481], ["Ga", 0.9982, 0.8317, 0.548], ["Ga", 0.0001, 0.3334, 0.548], ["N", 0.0, 0.5, 0.5341], ["N", 0.1667, 0.8333, 0.5341], ["N", 0.0, 0.0, 0.5341], ["N", 0.1667, 0.3333, 0.5341], ["N", 0.3333, 0.6667, 0.5341], ["N", 0.3333, 0.1667, 0.5341], ["N", 0.5, 0.5, 0.5341], ["N", 0.6667, 0.8333, 0.5341], ["N", 0.5, 0.0, 0.5341], ["N", 0.6667, 0.3333, 0.5341], ["N", 0.8333, 0.6667, 0.5341], ["N", 0.8333, 0.1667, 0.5341], ["Ga", 0.0, 0.5, 0.492], ["Ga", 0.1667, 0.8333, 0.492], ["Ga", 0.0, 0.0, 0.492], ["Ga", 0.1667, 0.3333, 0.492], ["Ga", 0.3333, 0.6667, 0.492], ["Ga", 0.3333, 0.1667, 0.492], ["Ga", 0.5, 0.5, 0.492], ["Ga", 0.6667, 0.8333, 0.492], ["Ga", 0.5, 0.0, 0.492], ["Ga", 0.6667, 0.3333, 0.492], ["Ga", 0.8333, 0.6667, 0.492], ["Ga", 0.8333, 0.1667, 0.492], ["N", 0.1667, 0.6667, 0.4782], ["N", 0.3333, 1.0, 0.4782], ["N", 0.1667, 0.1667, 0.4782], ["N", 0.3333, 0.5, 0.4782], ["N", 0.5, 0.8333, 0.4782], ["N", 0.5, 0.3333, 0.4782], ["N", 0.6667, 0.6667, 0.4782], ["N", 0.8333, 1.0, 0.4782], ["N", 0.6667, 0.1667, 0.4782], ["N", 0.8333, 0.5, 0.4782], ["N", 0.0, 0.8333, 0.4782], ["N", 1.0, 0.3333, 0.4782], ["Ga", 0.1667, 0.6667, 0.4361], ["Ga", 0.3333, 1.0, 0.4361], ["Ga", 0.1667, 0.1667, 0.4361], ["Ga", 0.3333, 0.5, 0.4361], ["Ga", 0.5, 0.8333, 0.4361], ["Ga", 0.5, 0.3333, 0.4361], ["Ga", 0.6667, 0.6667, 0.4361], ["Ga", 0.8333, 1.0, 0.4361], ["Ga", 0.6667, 0.1667, 0.4361], ["Ga", 0.8333, 0.5, 0.4361], ["Ga", 0.0, 0.8333, 0.4361], ["Ga", 1.0, 0.3333, 0.4361], ["N", 0.0, 0.5, 0.4223], ["N", 0.1667, 0.8333, 0.4223], ["N", 0.0, 0.0, 0.4223], ["N", 0.1667, 0.3333, 0.4223], ["N", 0.3333, 0.6667, 0.4223], ["N", 0.3333, 0.1667, 0.4223], ["N", 0.5, 0.5, 0.4223], ["N", 0.6667, 0.8333, 0.4223], ["N", 0.5, 0.0, 0.4223], ["N", 0.6667, 0.3333, 0.4223], ["N", 0.8333, 0.6667, 0.4223], ["N", 0.8333, 0.1667, 0.4223], ["Ga", 0.0, 0.5, 0.3802], ["Ga", 0.1667, 0.8333, 0.3802], ["Ga", 0.0, 0.0, 0.3802], ["Ga", 0.1667, 0.3333, 0.3802], ["Ga", 0.3333, 0.6667, 0.3802], ["Ga", 0.3333, 0.1667, 0.3802], ["Ga", 0.5, 0.5, 0.3802], ["Ga", 0.6667, 0.8333, 0.3802], ["Ga", 0.5, 0.0, 0.3802], ["Ga", 0.6667, 0.3333, 0.3802], ["Ga", 0.8333, 0.6667, 0.3802], ["Ga", 0.8333, 0.1667, 0.3802], ["N", 0.1667, 0.6667, 0.3664], ["N", 0.3333, 1.0, 0.3664], ["N", 0.1667, 0.1667, 0.3664], ["N", 0.3333, 0.5, 0.3664], ["N", 0.5, 0.8333, 0.3664], ["N", 0.5, 0.3333, 0.3664], ["N", 0.6667, 0.6667, 0.3664], ["N", 0.8333, 1.0, 0.3664], ["N", 0.6667, 0.1667, 0.3664], ["N", 0.8333, 0.5, 0.3664], ["N", 0.0, 0.8333, 0.3664], ["N", 1.0, 0.3333, 0.3664], ["H", 0.3333, 1.0, 0.3445], ["H", 0.1667, 0.1667, 0.3445], ["H", 0.3333, 0.5, 0.3445], ["H", 0.5, 0.8333, 0.3445], ["H", 0.6667, 0.6667, 0.3445], ["H", 0.6667, 0.1667, 0.3445], ["H", 0.8333, 0.5, 0.3445], ["H", 0.0, 0.8333, 0.3445], ["H", 1.0, 0.3333, 0.3445], ["Ga", 0.002, 0.5, 0.9965], ["Ga", 0.1695, 0.8418, 0.9978], ["Ga", 0.9918, 0.9986, 0.9945], ["Ga", 0.1684, 0.3302, 0.0014], ["Ga", 0.3347, 0.6646, 0.0014], ["Ga", 0.3441, 0.1701, 1.0], ["Ga", 0.5034, 0.4999, 0.9997], ["Ga", 0.6639, 0.8412, 0.0007], ["Ga", 0.4948, 0.9937, 0.0018], ["Ga", 0.6794, 0.3281, 0.0025], ["Ga", 0.8461, 0.666, 0.0004], ["Ga", 0.8242, 0.1791, 0.0005], ["N", 0.1664, 0.6708, 0.0118], ["N", 0.3311, 0.0002, 0.0143], ["N", 0.1682, 0.1613, 0.0114], ["N", 0.3364, 0.4982, 0.0146], ["N", 0.4952, 0.8291, 0.0157], ["N", 0.5104, 0.3361, 0.0134], ["N", 0.6749, 0.6713, 0.0121], ["N", 0.8341, 0.0108, 0.012], ["N", 0.6557, 0.1556, 0.0178], ["N", 0.8411, 0.4995, 0.0143], ["N", 0.0037, 0.8404, 0.0126], ["N", 0.0021, 0.3363, 0.013], ["Ga", 0.1659, 0.6676, 0.0547], ["Ga", 0.3327, 0.9995, 0.0559], ["Ga", 0.166, 0.1644, 0.0546], ["Ga", 0.3341, 0.5001, 0.0561], ["Ga", 0.4995, 0.833, 0.0567], ["Ga", 0.5014, 0.3337, 0.0557], ["Ga", 0.668, 0.6674, 0.0549], ["Ga", 0.8343, 0.0022, 0.0547], ["Ga", 0.6653, 0.1648, 0.0579], ["Ga", 0.8352, 0.5005, 0.056], ["Ga", 0.0014, 0.8355, 0.0548], ["Ga", 1.0, 0.3344, 0.0554], ["N", 0.0, 0.5, 0.0697], ["N", 0.1667, 0.8333, 0.0697], ["N", 0.0, 0.0, 0.0697], ["N", 0.1667, 0.3333, 0.0697], ["N", 0.3333, 0.6667, 0.0697], ["N", 0.3333, 0.1667, 0.0697], ["N", 0.5, 0.5, 0.0697], ["N", 0.6667, 0.8333, 0.0697], ["N", 0.5, 0.0, 0.0697], ["N", 0.6667, 0.3333, 0.0697], ["N", 0.8333, 0.6667, 0.0697], ["N", 0.8333, 0.1667, 0.0697], ["Ga", 0.0, 0.5, 0.1118], ["Ga", 0.1667, 0.8333, 0.1118], ["Ga", 0.0, 0.0, 0.1118], ["Ga", 0.1667, 0.3333, 0.1118], ["Ga", 0.3333, 0.6667, 0.1118], ["Ga", 0.3333, 0.1667, 0.1118], ["Ga", 0.5, 0.5, 0.1118], ["Ga", 0.6667, 0.8333, 0.1118], ["Ga", 0.5, 0.0, 0.1118], ["Ga", 0.6667, 0.3333, 0.1118], ["Ga", 0.8333, 0.6667, 0.1118], ["Ga", 0.8333, 0.1667, 0.1118], ["N", 0.1667, 0.6667, 0.1256], ["N", 0.3333, 1.0, 0.1256], ["N", 0.1667, 0.1667, 0.1256], ["N", 0.3333, 0.5, 0.1256], ["N", 0.5, 0.8333, 0.1256], ["N", 0.5, 0.3333, 0.1256], ["N", 0.6667, 0.6667, 0.1256], ["N", 0.8333, 1.0, 0.1256], ["N", 0.6667, 0.1667, 0.1256], ["N", 0.8333, 0.5, 0.1256], ["N", 0.0, 0.8333, 0.1256], ["N", 1.0, 0.3333, 0.1256], ["Ga", 0.1667, 0.6667, 0.1677], ["Ga", 0.3333, 1.0, 0.1677], ["Ga", 0.1667, 0.1667, 0.1677], ["Ga", 0.3333, 0.5, 0.1677], ["Ga", 0.5, 0.8333, 0.1677], ["Ga", 0.5, 0.3333, 0.1677], ["Ga", 0.6667, 0.6667, 0.1677], ["Ga", 0.8333, 1.0, 0.1677], ["Ga", 0.6667, 0.1667, 0.1677], ["Ga", 0.8333, 0.5, 0.1677], ["Ga", 0.0, 0.8333, 0.1677], ["Ga", 1.0, 0.3333, 0.1677], ["N", 0.0, 0.5, 0.1814], ["N", 0.1667, 0.8333, 0.1814], ["N", 0.0, 0.0, 0.1814], ["N", 0.1667, 0.3333, 0.1814], ["N", 0.3333, 0.6667, 0.1814], ["N", 0.3333, 0.1667, 0.1814], ["N", 0.5, 0.5, 0.1814], ["N", 0.6667, 0.8333, 0.1814], ["N", 0.5, 0.0, 0.1814], ["N", 0.6667, 0.3333, 0.1814], ["N", 0.8333, 0.6667, 0.1814], ["N", 0.8333, 0.1667, 0.1814], ["Ga", 0.0, 0.5, 0.2236], ["Ga", 0.1667, 0.8333, 0.2236], ["Ga", 0.0, 0.0, 0.2236], ["Ga", 0.1667, 0.3333, 0.2236], ["Ga", 0.3333, 0.6667, 0.2236], ["Ga", 0.3333, 0.1667, 0.2236], ["Ga", 0.5, 0.5, 0.2236], ["Ga", 0.6667, 0.8333, 0.2236], ["Ga", 0.5, 0.0, 0.2236], ["Ga", 0.6667, 0.3333, 0.2236], ["Ga", 0.8333, 0.6667, 0.2236], ["Ga", 0.8333, 0.1667, 0.2236], ["N", 0.1667, 0.6667, 0.2373], ["N", 0.3333, 1.0, 0.2373], ["N", 0.1667, 0.1667, 0.2373], ["N", 0.3333, 0.5, 0.2373], ["N", 0.5, 0.8333, 0.2373], ["N", 0.5, 0.3333, 0.2373], ["N", 0.6667, 0.6667, 0.2373], ["N", 0.8333, 1.0, 0.2373], ["N", 0.6667, 0.1667, 0.2373], ["N", 0.8333, 0.5, 0.2373], ["N", 0.0, 0.8333, 0.2373], ["N", 1.0, 0.3333, 0.2373], ["H", 0.3333, 1.0, 0.2593], ["H", 0.1667, 0.1667, 0.2593], ["H", 0.3333, 0.5, 0.2593], ["H", 0.5, 0.8333, 0.2593], ["H", 0.6667, 0.6667, 0.2593], ["H", 0.6667, 0.1667, 0.2593], ["H", 0.8333, 0.5, 0.2593], ["H", 0.0, 0.8333, 0.2593], ["H", 1.0, 0.3333, 0.2593], ["Ge", 0.6302, 0.4761, 0.664], ["Y", 0.0589, 0.4055, 0.88], ["Y", 0.5875, 0.9436, 0.8191], ["O", 0.0723, 0.9485, 0.7743], ["Ge", 0.2907, 0.7337, 0.8664], ["O", 0.1418, 0.8455, 0.6423], ["Y", 0.7275, 0.4796, 0.8801], ["Y", 0.2025, 0.5921, 0.7965], ["Ge", 0.7768, 0.6472, 0.7189], ["O", 0.0919, 0.7096, 0.7929], ["O", 0.9493, 0.9748, 0.9557], ["O", 0.4556, 0.0395, 0.6983], ["O", 0.1534, 0.3454, 0.6444], ["O", 0.2684, 0.2267, 0.7318], ["O", 0.4832, 0.9846, 0.963], ["O", 0.749, 0.1966, 0.7164], ["Y", 0.3034, 0.3293, 0.6816], ["O", 0.2163, 0.1366, 0.9246], ["O", 0.3951, 0.7794, 0.7279], ["O", 0.6339, 0.3224, 0.848], ["O", 0.6461, 0.0821, 0.8609], ["O", 0.6545, 0.8154, 0.6388], ["O", 0.8444, 0.533, 0.7134], ["O", 0.7335, 0.693, 0.7508], ["Y", 0.2798, 0.3204, 0.7766], ["O", 0.5261, 0.3427, 0.6915], ["Y", 0.9125, 0.7444, 0.7949], ["O", 0.8054, 0.1307, 0.8138], ["Y", 0.6471, 0.3107, 0.8024], ["O", 0.2292, 0.0744, 0.8458], ["O", 0.479, 0.0764, 0.8147], ["O", 0.6231, 0.9203, 0.685], ["O", 0.9044, 0.1954, 0.8987], ["Y", 0.6419, 0.1569, 0.6741], ["Y", 0.5441, 0.7534, 0.7612], ["O", 0.0781, 0.8934, 0.8963], ["Ge", 0.2869, 0.0331, 0.937], ["O", 0.6478, 0.0242, 0.9182], ["Y", 0.8051, 0.8774, 0.676], ["O", 0.1875, 0.5745, 0.8473], ["O", 0.1794, 0.875, 0.9559], ["Ge", 0.3159, 0.886, 0.7128], ["O", 0.7193, 0.5374, 0.8035], ["Ge", 0.2578, 0.6064, 0.7179], ["O", 0.4873, 0.4687, 0.6445], ["O", 0.4023, 0.0397, 0.9104], ["O", 0.1453, 0.532, 0.7473], ["Ge", 0.01, 0.3591, 0.6576], ["O", 0.6295, 0.8265, 0.9627], ["O", 0.4008, 0.2987, 0.8784], ["Ge", 0.6911, 0.7429, 0.8851], ["Ge", 0.7429, 0.0614, 0.8869], ["Ge", 0.2643, 0.2508, 0.854], ["O", 0.0206, 0.3966, 0.6933], ["Ge", 0.1882, 0.4914, 0.9466], ["O", 0.7713, 0.2804, 0.9716], ["Y", 0.9243, 0.4039, 0.7341], ["O", 0.6043, 0.3566, 0.916], ["O", 0.9825, 0.9599, 0.6431], ["O", 0.0091, 0.5074, 0.6424], ["O", 0.3297, 0.6453, 0.9613], ["O", 0.3246, 0.512, 0.703], ["Ge", 0.7838, 0.0759, 0.7355], ["O", 0.3876, 0.8005, 0.7916], ["Y", 0.0785, 0.0037, 0.7294], ["Y", 0.2735, 0.9247, 0.7917], ["O", 0.871, 0.6559, 0.9613], ["O", 0.7933, 0.9283, 0.8809], ["Y", 0.0162, 0.6862, 0.9242], ["O", 0.5614, 0.7007, 0.9108], ["Y", 0.4488, 0.2026, 0.7311], ["O", 0.2983, 0.9689, 0.7441], ["O", 0.1159, 0.2363, 0.869], ["O", 0.1217, 0.1158, 0.6846], ["Y", 0.6104, 0.1835, 0.9385], ["O", 0.4007, 0.1793, 0.9608], ["O", 0.5141, 0.4976, 0.9603], ["O", 0.8026, 0.623, 0.646], ["O", 0.6384, 0.6156, 0.8593], ["O", 0.8017, 0.6955, 0.9051], ["O", 0.8534, 0.3611, 0.7802], ["O", 0.2482, 0.7229, 0.9033], ["O", 0.6623, 0.341, 0.6457], ["Y", 0.4626, 0.1239, 0.862], ["O", 0.8512, 0.2067, 0.6455], ["Y", 0.467, 0.8247, 0.9317], ["O", 0.9659, 0.8117, 0.839], ["Ge", 0.5218, 0.8418, 0.6547], ["O", 0.4762, 0.2863, 0.7729], ["O", 0.2199, 0.4548, 0.9119], ["Y", 0.5493, 0.5643, 0.8166], ["O", 0.5301, 0.996, 0.6398], ["O", 0.3025, 0.1479, 0.6441], ["O", 0.0483, 0.521, 0.9558], ["O", 0.3926, 0.5415, 0.7789], ["O", 0.1008, 0.3482, 0.7984], ["Ge", 0.9226, 0.2498, 0.7907], ["Y", 0.6997, 0.6915, 0.9473], ["O", 0.1903, 0.7035, 0.6988], ["Y", 0.0038, 0.0556, 0.9129], ["O", 0.6593, 0.62, 0.69], ["Ge", 0.1125, 0.8994, 0.8596], ["O", 0.9227, 0.7956, 0.7022], ["O", 0.3612, 0.7029, 0.6444], ["O", 0.4646, 0.8017, 0.8576], ["O", 0.6366, 0.7783, 0.8031], ["O", 0.1808, 0.9234, 0.6936], ["O", 0.9347, 0.5126, 0.8925], ["O", 0.3435, 0.3455, 0.8227], ["O", 0.1783, 0.3418, 0.9621], ["Ge", 0.1548, 0.006, 0.6612], ["O", 0.2486, 0.8603, 0.8511], ["Y", 0.0098, 0.6794, 0.674], ["Y", 0.3975, 0.352, 0.9251], ["O", 0.9402, 0.2029, 0.7539], ["O", 0.8584, 0.9916, 0.7171], ["O", 0.653, 0.9828, 0.7597]]}, "definitions": "The barrier for holes is the channel's valence edge less the insulator's, and that for electrons is the insulator's conduction edge less the channel's. By our own rule, the glass's valence edge passes over one filled level for every 20 anions, which in oxides usually puts it 0.2 to 0.7 eV under the highest, and with nitrogen can put it further. Its conduction edge passes over up to as many empty levels that are spread over fewer than ten atoms.", "run_times": ["r²SCAN and HSE06 on the channel's crystal (4 atoms): 11 s on 16 vCPUs (Intel Xeon).", "melt, quench and vibrations of the glass with PET-MAD, 6 runs (108 atoms): 858 to 2,234 s each on 4 vCPUs (AMD EPYC, Intel Xeon).", "r²SCAN relaxation of the glass in the DFT code, 6 runs (108 atoms): 226 to 385 s each on 16 vCPUs (AMD EPYC, Intel Xeon).", "levels of the glass in the DFT code, once with HSE06 and twice with dielectric-dependent PBE0, 6 runs (108 atoms): 315 to 548 s each on 16 vCPUs (AMD EPYC).", "melt and quench of the insulator on the channel with PET-MAD, 10 runs (285 atoms): 666 to 1,454 s each on 16 vCPUs (AMD EPYC, Intel Xeon).", "r²SCAN relaxation of the stack in the DFT code, 10 runs (375 atoms): 498 to 761 s each on 16 vCPUs (AMD EPYC, Intel Xeon)."]}